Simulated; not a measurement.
{"formula": "InSnF3", "space_group": "Cmcm", "property": "effective masses", "method": {"name": "r²SCAN+rVV10 without spin–orbit coupling or phonons, as the bare bands' conductivity masses, averaged over each edge's carriers at 300 K", "program": "The DFT code and BoltzTraP2 26.3.1", "known_error": "In our tests against HSE06 with spin–orbit coupling, r²SCAN's mean masses were 8% off for the electrons of 12 semiconductors and 13% off for the holes of nine, which were mostly too light."}, "notes": ["The layers lie in the ac plane.", "A carrier's mass is the harmonic mean over directions.", "The distance to the next band is the least at one k-point, among the states within 0.1 eV of the edge.", "Coordinates of k are in the reciprocal axes of the conventional cell.", "The remaining notes are on the crystal's structure and ground state.", "The gap of a halide in r²SCAN+rVV10 is typically 25 to 35% too narrow, by our tests."], "values": {"electron_mass_mₑ": 0.58, "electron_masses_by_direction_mₑ": {"along c": 0.23, "along b": 1.6, "along a": 3.7}, "electron_mass_within_layers_mₑ": 0.44, "electron_density_of_states_mass_mₑ": 1.1, "effective_density_of_conduction_states_at_300_K_per_cm3": 2.8e+19, "conduction_bottom_at": "Γ", "distance_to_the_next_conduction_band_eV": 1.83, "hole_mass_mₑ": 1.8, "hole_masses_by_direction_mₑ": {"along b": 1.5, "along a": 1.8, "along c": 2.2}, "hole_mass_within_layers_mₑ": 2.0, "hole_density_of_states_mass_mₑ": 3.4, "effective_density_of_valence_states_at_300_K_per_cm3": 1.6e+20, "valence_top_at": "near k = (0.35, 0, 0)", "distance_to_the_next_valence_band_eV": 0.0}, "structure": {"cell": {"a": 4.329, "b": 14.129, "c": 6.049}, "sites": [["In", "4c", 0, 0.1669, 0.25], ["Sn", "4c", 0, 0.4262, 0.25], ["F", "4c", 0, 0.8889, 0.25], ["F", "8f", 0, 0.315, 0.0282]], "relaxed_in": "r²SCAN+rVV10", "starting_structure": "a calculated one from the Alexandria database"}, "ground_state": {"method": "r²SCAN+rVV10", "program": "dft", "energy_above_hull_meV_per_atom": 106, "magnetic_order": "none"}, "run_times": {"this_property": ["r²SCAN+rVV10 single point with band energies, 2 runs (10 atoms, 48 k-points): 7 s (bands at 1 k-point) and 14 s (bands at 70 k-points) on 4 vCPUs (AMD EPYC).", "r²SCAN+rVV10 single point with band energies, 5 runs (10 atoms, 48 k-points): from 7 s (bands at 252 k-points) to 11 s (bands at 282 k-points) on 16 vCPUs (AMD EPYC), summing to 44 s.", "BoltzTraP2, band interpolation and Boltzmann transport (10 atoms, 3 bands, 818 irreducible k-points): 30 s on 4 vCPUs (AMD EPYC).", "Together these used 15 vCPU-minutes."]}}